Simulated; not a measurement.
{"formula": "YAu5Al2", "space_group": "Immm", "property": "electric field gradients and quadrupole couplings", "method": {"name": "r²SCAN", "program": "dft", "known_error": "These runs use's own PAW data, which differ from the ground state's."}, "notes": ["The gradients are for atoms at rest. Vzz is the tensor's principal value of largest size. A coupling is the size of eQVzz/h, for the isotope's tabulated quadrupole moment Q (Stone, IAEA, INDC(NDS)-0833, 2021). A site's number counts its element's sites in the structure's order.", "Spin–orbit coupling is left out, which can move the gradients at and beside Au. In our tests it moved some heavy elements' by next to nothing, and Bi's in Bi₂Se₃ by over half."], "caution": "Some of these results are doubtful; see the notes after them.", "values": {"sites": {"Y": {"Vzz_1e21_V_per_m2": 5.4, "asymmetry": 0.54}, "Au1": {"Vzz_1e21_V_per_m2": -10.7, "asymmetry": 0.18, "Vzz_axis": "along c (towards a neighbouring Al)", "isotope": "197Au", "quadrupole_coupling_size_MHz": 142, "highest_NQR_line_MHz": 71.3}, "Au2": {"Vzz_1e21_V_per_m2": -14.3, "asymmetry": 0.54, "Vzz_axis": "along b", "isotope": "197Au", "quadrupole_coupling_size_MHz": 189, "highest_NQR_line_MHz": 99.1}, "Al": {"Vzz_1e21_V_per_m2": 2.78, "asymmetry": 0.29, "isotope": "27Al", "quadrupole_coupling_size_MHz": 9.87, "highest_NQR_line_MHz": 2.91}}}, "structure": {"cell": {"a": 3.874, "b": 7.25, "c": 10.883}, "sites": [["Y", "2a", 0, 0, 0], ["Au", "2d", 0.5, 0, 0.5], ["Au", "8l", 0, 0.2162, 0.3651], ["Al", "4j", 0.5, 0, 0.2605]], "relaxed_in": "r²SCAN", "starting_structure": "a calculated one from the Alexandria database"}, "ground_state": {"method": "r²SCAN", "program": "dft", "energy_above_hull_meV_per_atom": 101, "magnetic_order": "none"}, "notes_on_the_results": {"notes": ["By Löwdin's projections in the DFT code, Au1's d orbitals hold 9.70 electrons, and dxy + dx²−y² − (dxz + dyz)/2 − dz² is +0.08, with z along the axis of Vzz; Au2's d orbitals hold 9.65 electrons, and dxy + dx²−y² − (dxz + dyz)/2 − dz² is +0.04, with z along the axis of Vzz. These counts move charge from anions to cations, so they compare only between sites with like neighbours, and to about 0.03 electron. A positive imbalance makes Vzz more positive, but uneven p orbitals, which aren't counted, often outweigh it.", "The gradient at Au1 and Au2 is less sure than the known error says. Those of linear gold(I) were 11 to 38% too small, and those of square-planar gold(III) up to 1.9 mm/s off, most of all where the measured one is near zero.", "At Y and Al, a coarser mesh of k-points may change the gradient by up to a quarter, or by 0.04 × 10²¹ V/m² where it is small."]}, "run_times": {"this_property": ["r²SCAN single point with electric field gradients (8 atoms, 3,024 k-points): 58 s on 4 vCPUs (Intel Xeon).", "r²SCAN single point with electric field gradients on a coarser k-mesh as a check (8 atoms, 1,296 k-points): 28 s on 4 vCPUs (Intel Xeon).", "r²SCAN single point (8 atoms, 640 k-points): 48 s on 4 vCPUs (Intel Xeon).", "Together these used 8.9 vCPU-minutes."]}}